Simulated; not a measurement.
{"formula": "ZnSiAs2", "space_group": "I-42d", "property": "point defect", "of": {"defect": "Nd on Zn's site"}, "method": {"name": "HSE06 supercell at one k-point, with the atoms held where r²SCAN left them after a search in PBEsol, and corrected for its size, with the 4f electrons of Nd held in the core, as many as Nd³⁺ has", "program": "VASP 6.6.1, with our DFT code for the band gap and the permittivities, and pydefect 0.10.1 for the correction", "known_error": "This sort of defect wasn't checked systematically, but donors' levels deeper than 0.1 eV were 0.3 eV from measured ones on average, and anion vacancies' 0.5 eV; any level at which the 4f shell of Nd gains or loses an electron is missing, and so is any charge that needs one."}, "notes": ["The 4f electrons of Nd are held in the core, so any band edge, level or trapping that they would bring is left out.", "Only the nearest neighbours are listed, so longer bonds may be left out.", "The remaining notes are on the crystal's structure and ground state.", "The gap in r²SCAN is typically 20 to 30% too narrow, by our tests."], "caution": "Some of these results are doubtful; see the notes after them.", "values": {"host_band_gap_eV": 1.77, "stable_charges": [1, 0, -1], "transition_levels": [{"charges": "+1/0", "above_valence_band_eV": 1.53, "below_conduction_band_eV": 0.24}, {"charges": "0/-1", "above_valence_band_eV": 1.65, "below_conduction_band_eV": 0.11}]}, "structure": {"cell": {"a": 5.606, "c": 10.926}, "sites": [["Zn", "4a", 0, 0, 0], ["Si", "4b", 0, 0, 0.5], ["As", "8d", 0.2628, 0.25, 0.125]], "relaxed_in": "r²SCAN", "starting_structure": "a calculated one from the Materials Project"}, "ground_state": {"method": "r²SCAN", "program": "our DFT code", "energy_above_hull_meV_per_atom": 0, "magnetic_order": "none"}, "notes_on_the_results": {"notes": ["Charges from +1 to −3 were calculated, in a supercell of 48 atoms whose images lie 10.4 Å apart. There, at one mean-value k-point, away from Γ, VASP relaxed 18 defect structures with PBEsol, and then, with r²SCAN, the best at each charge that the defect held. A relaxation stops, often at its first step in the second functional, once it is predicted to gain under 4 meV more in the first or 8 meV in the second, and that gain is counted. One that runs out of steps may have up to 50 meV left. The size correction (after Kumagai and Oba) uses a static permittivity of 12.6.", "VASP then ran HSE06 on five of the defect's structures and on the perfect cell, with the atoms held. Those are the states that were stable in r²SCAN or might become so, and the hybrid hasn't tested any other charge. The valence-band top is the perfect cell's highest level, moved by r²SCAN's step from its k-point to the true top, and the gap of 1.8 eV is HSE06's by our DFT code.", "As the Fermi level rises through the gap, the defect's charge goes from +1 to 0, then −1. (+1/0) lies 1.53 eV above the valence-band top and 0.24 eV below the conduction-band bottom. (0/−1) lies 1.65 eV above the valence-band top and 0.11 eV below the conduction-band bottom.", "Counting from the valence-band top, the study from r²SCAN's energies, in the same gap, has (+1/0) at 1.49 eV; (0/−1) at 1.58 eV.", "At a charge of +1, it has 4 As at 2.72 to 3.13 Å and 1 Zn at 3.23 Å, where Zn had 4 As at 2.45 Å, and lies 0.9 Å off the site. At a charge of 0, with one unpaired electron and 57% of the atoms' spin on one Nd, it has 4 As at 2.81 to 2.93 Å and 1 Si at 3.21 Å, where Zn had 4 As at 2.45 Å, and lies 0.9 Å off the site, and one As atom has moved 1.1 Å away from the defect's site. At a charge of −1, it has 4 As at 2.80 to 3.01 Å, 1 Si at 2.92 Å and 1 Zn at 3.27 Å, where Zn had 4 As at 2.45 Å, and lies 1.1 Å off the site, and one As atom has moved 1.3 Å away from the defect's site.", "The charge 0 is stable by only 0.06 eV, which is within this method's error, so it may not be stable at all. The level (0/−1) lies so near the conduction-band bottom that the charge −1 may not be stable."]}, "run_times": {"this_property": ["Our DFT code, r²SCAN single point (8 atoms, 75 k-points): 4 s on 4 vCPUs (AMD EPYC).", "Our DFT code, HSE06 single point with band energies (8 atoms, 5×5×5 k-mesh, bands at 3 k-points): 44 s on 16 vCPUs (AMD EPYC).", "Our DFT code, r²SCAN single point with band energies (8 atoms, 5×5×5 k-mesh, bands at 4 k-points): 4 s on 4 vCPUs (AMD EPYC).", "Our DFT code, r²SCAN DFPT Γ-point phonons, permittivity and Born charges with their ground state (8 atoms, 147 k-points, 9×9×9 k-mesh for the density and further k-points of its own for the field's response): 49 s on 16 vCPUs (AMD EPYC).", "pydefect, finite-size charge corrections, 23 runs: 1 to 2 s each on 4 vCPUs, summing to 40 s.", "Its runs, timed or not, include those on the perfect crystal, and the semilocal search for the defect's structures."]}}